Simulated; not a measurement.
{"formula": "Cs2HgSe2", "space_group": "Pbam", "property": "relaxed structure and ground state", "method": {"name": "revPBE", "program": "dft", "in_general": "The crystal is relaxed with density functional theory in a plane-wave PAW code, using revPBE, a GGA functional, with spin. DFT starts from a learned potential's guess (PET-MAD or PET-OMat) where that lies near the starting structure, and from the starting structure too where the guess goes far. A few collinear magnetic orders are tried wherever a moment survives, and the relaxation keeps the starting symmetry unless such an order lowers it. All this is at 0 K, for perfectly ordered crystals, without zero-point energy, spin–orbit coupling, a Hubbard U or long-range dispersion forces."}, "values": {"volume_Å3_per_atom": 48.22, "density_g_per_cm3": 4.3, "formation_energy_eV_per_atom": -0.853, "band_gap_eV": 1.84, "least_direct_gap_eV": 1.84, "magnetic_order": "none"}, "structure": {"cell": {"a": 8.846, "b": 10.83, "c": 5.033}, "sites": [["Cs", "4g", 0.1249, 0.3332, 0], ["Hg", "2b", 0, 0, 0.5], ["Se", "4h", 0.2428, 0.5895, 0.5]], "relaxed_in": "revPBE", "starting_structure": "a measured one from the Crystallography Open Database", "before_relaxation": {"space_group": "Pbam", "cell": {"a": 8.185, "b": 10.33, "c": 4.711}, "sites": [["Cs", "4g", 0.1078, 0.3331, 0], ["Hg", "2b", 0, 0, 0.5], ["Se", "4h", 0.2302, 0.5944, 0.5]]}}, "measured": ["Measured at 100 K: a = 8.185 Å, b = 10.330 Å and c = 4.711 Å (Donsbach and Dehnen, Inorganic Chemistry Frontiers, 2016; COD 4349600). The relaxed volume is 21.1% larger. In the measured cell, the relaxed fractional coordinates put every atom within 0.14 Å of its measured place. One Cs atom's nearest neighbours in the measured crystal include Se at 3.71 Å, and in the relaxed one those two lie 4.20 Å apart."], "notes_on_the_results": {"notes": ["Relaxed Cs₂HgSe₂: space group Pbam, 10 atoms in the primitive cell, 48.22 Å³ per atom, 4.30 g/cm³", "Neighbours: Cs has 6 Se (2 at 3.83, 2 at 3.89 and 2 at 4.20 Å) [CsSe₆ trigonal prism]. Hg has 2 Se at 2.47 Å (180° apart). Se has 1 Hg at 2.47 Å and 6 Cs (2 at 3.83, 2 at 3.89 and 2 at 4.20 Å).", "Formation energy: −0.853 eV per atom, from bcc Cs (space group Im-3m), fcc Hg (space group Fm-3m; revPBE puts this form 1 meV per atom lower than α-Hg) and trigonal Se (space group P3_121).", "Magnetism: no moments survive from a start with parallel spins.", "Band gap (revPBE): 1.84 eV, direct, at Γ."]}, "run_times": {"this_calculation": ["revPBE single point (10 atoms, 45 k-points, spin-polarised): 10 s on 4 vCPUs (AMD EPYC).", "revPBE relaxation, 2 runs (10 atoms): 10 s (24 k-points, 2 steps) and 23 s (45 k-points, 8 steps) on 4 vCPUs (AMD EPYC).", "revPBE relaxation (10 atoms, 90 k-points, 2 steps): 6 s on 16 vCPUs (AMD EPYC).", "revPBE single point with band energies, 2 runs (10 atoms, 24 k-points): 8 s (bands at 4 k-points) and 17 s (bands at 58 k-points) on 4 vCPUs (AMD EPYC).", "Together these used 6.1 vCPU-minutes."]}}